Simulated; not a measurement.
{"formula": "Cd2ZrF8", "space_group": "I-42m", "property": "band gap", "method": {"name": "HSE06, without phonons or spin–orbit coupling, but for the values that name the coupling", "program": "dft"}, "notes": ["Coordinates of k are in the reciprocal axes of the conventional cell."], "structure": {"cell": {"a": 5.142, "c": 11.168}, "sites": [["Cd", "4e", 0, 0, 0.326], ["Zr", "2a", 0, 0, 0], ["F", "8i", 0.18, 0.18, 0.1637], ["F", "8i", 0.2364, 0.2364, 0.444]], "relaxed_in": "r²SCAN", "starting_structure": "a calculated one, made by putting other elements into a structure from the Materials Project or the Crystallography Open Database and relaxing it with the learned potential PET-OMat"}, "values": {"band_gap_eV": 6.86, "gap_type": "indirect", "valence_top_at": "zone-boundary point k = (0.5, 0, 0.5)", "conduction_bottom_at": "Γ", "least_direct_gap_eV": 7.34, "least_direct_gap_at": "Γ", "band_gap_with_spin_orbit_eV": 6.85}, "ground_state": {"method": "r²SCAN", "program": "dft", "energy_above_hull_meV_per_atom": 15, "band_gap_eV": 5.44, "magnetic_order": "none"}, "notes_on_the_results": {"notes": ["The gap with spin–orbit coupling is HSE06's, less the 0.01 eV that the coupling takes from the gap in r²SCAN on this structure."], "on_the_method": {"known_error": "In our tests on 19 halides to which it gave over 6 eV, HSE06 was 2 eV narrower than the measured gap on average."}}, "run_times": {"this_property": ["HSE06 single point with band energies (11 atoms, 32 k-points, bands at 3 k-points): 16 s on 16 vCPUs (Intel Xeon).", "r²SCAN+SOC single point with band energies (11 atoms, 75 k-points, with a search for the band edges over many further k-points): 24 s on 16 vCPUs (Intel Xeon).", "Together these used 11 vCPU-minutes.", "Of these, the runs added for a study of the band edges with spin–orbit coupling (methods run: r²SCAN+SOC) used 6.4 vCPU-minutes.", "A calculation may also rest on runs that weren't added for it."]}}